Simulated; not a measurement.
{"formula": "La6IrPd2", "space_group": "P2_1/c", "property": "Bader charges", "method": {"name": "r²SCAN, with Bader's analysis of the density", "program": "our DFT code", "known_error": "In our tests on over 100 crystals, our DFT code's and VASP's mean charges of an element differed by 0.01 e in the median, and by about 0.3 e at most, in perchlorates, where our DFT code's match a calculation with all the electrons."}, "notes": ["Sites are numbered by element in the order of the structure's list, and are given only where an element's atoms differ by 0.05 e or more.", "A Bader charge is not an oxidation state: in a salt it's usually smaller, and in an alloy it also counts how the atoms share the space.", "Our own script averages the atoms' charges, and gives any maximum of the density on a bond between two like atoms of a non-metal or metalloid to those atoms.", "Electrons between the atoms, as in an electride, count as an atom's unless the density has a maximum there.", "The values leave out spin–orbit coupling."], "caution": "The crystal's structure or ground state is in some doubt; see the notes after the results.", "values": {"mean_charges_e": {"La": 0.94, "Ir": -2.02, "Pd": -1.82}, "charges_of_unlike_sites_e": {"La1": 0.95, "La2": 0.86, "La3": 1.03}, "mean_basin_volumes_Å3": {"La": 30.7, "Ir": 32.2, "Pd": 34.3}}, "structure": {"cell": {"a": 6.979, "b": 7.596, "c": 12.451, "beta": 120.17}, "sites": [["La", "4e", 0.0915, 0.0507, 0.2504], ["La", "4e", 0.248, 0.6777, 0.0757], ["La", "4e", 0.3918, 0.1833, 0.0687], ["Ir", "2a", 0, 0, 0], ["Pd", "4e", 0.3294, 0.113, 0.7753]], "relaxed_in": "r²SCAN", "starting_structure": "a calculated one from the Alexandria database"}, "ground_state": {"method": "r²SCAN", "program": "our DFT code", "energy_above_hull_meV_per_atom": 30, "magnetic_order": "ferromagnetic", "kind_of_order_is_decided_in_this_method": false}, "notes_on_the_results": {"notes": ["The remaining notes are on the crystal's structure and ground state.", "The magnetic order is undecided, since a rougher run with opposed spins, which are slight within the atomic spheres, ended near or below parallel spins and wasn't followed up. DFT often gives a metal weak moments that the real one lacks, so this one's may not be real."]}, "run_times": {"this_property": ["Our DFT code, r²SCAN single point with Bader charges (18 atoms, 168 k-points, spin-polarised): 2.7 min on 16 vCPUs (Intel Xeon)."]}}